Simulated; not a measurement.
{"formula": "KSbCl6", "space_group": "C2/c", "property": "orbital make-up of the electronic states", "method": {"name": "r²SCAN+rVV10, with Löwdin's projections of the states", "program": "our DFT code", "known_error": "In our tests on 61 crystals, our DFT code and VASP agreed within 0.05 eV on a centre and 1 point on a share nine times in ten, but another choice of orbitals often changes a share by 10 to 60% of itself, and typically moves a centre by 0.1 eV, or by 0.3 for an early metal's d and 0.7 for a metal's p."}, "notes": ["Our DFT code projects the states on free atoms' orbitals, made orthogonal by Löwdin's method, and our own script averages over energy, so counts and shares are approximate.", "A shell's centre is the mean energy of the middle 80% of its filled states, over all its element's atoms, and its marks are the means around their 10% and 90% points. Its count includes its share of the bonds, so a formally empty shell has one too.", "Energies are from the valence-band top, and states are counted down to −17 eV. A shell may have gaps between its marks, so its centre is a mean and needn't be a level. Weight in a distant band can pull a mark far out, and the centre too.", "The shares of the highest filled and the lowest empty state are means over any states that are degenerate with them. Those within 0.3 eV can differ, since a flatter band nearby can outweigh that state.", "The rest of the states lies in shells that aren't named, such as most elements' outer s, or in no orbital, as between the atoms. Most metals' empty p shells aren't projected on, so their neighbours' counts and shares take in part of that weight.", "These states are calculated without spin–orbit coupling, which would split Sb 5p.", "The remaining notes are on the crystal's structure and ground state.", "The gap of a halide in r²SCAN+rVV10 is typically 25 to 35% too narrow, by our tests."], "caution": "The crystal's structure or ground state is in some doubt; see the notes after the results.", "values": {"filled_shells": {"K 3p": {"electrons_per_atom": 6.0, "centre_eV": -11.07, "lower_mark_eV": -11.1, "upper_mark_eV": -11.0}, "Sb 5s": {"electrons_per_atom": 1.3, "centre_eV": -9.91, "lower_mark_eV": -15.2, "upper_mark_eV": -7.7}, "Sb 5p": {"electrons_per_atom": 2.2, "centre_eV": null, "lower_mark_eV": null, "upper_mark_eV": -3.7}, "Cl 3p": {"electrons_per_atom": 5.4, "centre_eV": -1.29, "lower_mark_eV": -3.6, "upper_mark_eV": -0.2}}, "shares_within_0.3_eV_of_the_valence_band_top_percent": {"Cl 3p": 99}, "shares_within_0.3_eV_of_the_conduction_band_bottom_percent": {"Cl 3p": 62, "Sb 5s": 33, "the rest": 5}, "shares_of_the_highest_filled_state_percent": {"Cl 3p": 100}, "shares_of_the_lowest_empty_state_percent": {"Cl 3p": 59, "Sb 5s": 32, "the rest": 8}}, "structure": {"cell": {"a": 9.74, "b": 9.008, "c": 10.451, "beta": 90.98}, "sites": [["K", "4e", 0, 0.5242, 0.25], ["Sb", "4c", 0.25, 0.25, 0], ["Cl", "8f", 0.0188, 0.1922, 0.9422], ["Cl", "8f", 0.1962, 0.2286, 0.2223], ["Cl", "8f", 0.1938, 0.4906, 0.5025]], "relaxed_in": "r²SCAN+rVV10", "starting_structure": "a calculated one from the Alexandria database"}, "ground_state": {"method": "r²SCAN+rVV10", "program": "our DFT code", "energy_above_hull_meV_per_atom": 0, "magnetic_order": "none"}, "notes_on_the_results": {"notes": ["Part of Sb 5p lies far down, among the s bands, which pull its lower mark down to −14.1 eV, and can pull its centre too, which comes out at −6.88 eV, so neither is given as a value.", "The highest energy at which K 3p holds most of the states is −11.03 eV, and the next band begins 3.05 eV above that.", "The remaining notes are on the crystal's structure and ground state.", "The crystal's relaxation moved far from the starting structure."]}, "run_times": {"this_property": ["Our DFT code, r²SCAN+rVV10 single point with density of states (16 atoms, 48 k-points, 486-point k-mesh for the density of states): 59 s on 16 vCPUs (Intel Xeon)."]}}